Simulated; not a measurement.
{"formula": "Tl2Se5", "space_group": "C2/m", "property": "refractive index and optical absorption", "method": {"name": "r²SCAN+rVV10 by independent particles, moved to HSE06's gap, without excitons, local fields, phonons or spin–orbit coupling", "program": "dft", "known_error": "In our tests on 54 crystals with direct gaps over 1.2 eV, it missed the refractive index measured below the gap by 3% on average, while Abbe numbers were about a quarter too high, and absorption near the edge was often only half the measured."}, "notes": ["If p, d or f levels of Tl form a band edge, spin–orbit coupling mixes them, which can shrink the spread between polarisations.", "Coordinates of k are in the reciprocal axes of the conventional cell."], "caution": "Some of these results are doubtful; see the notes after them.", "values": {"refractive_index_at_long_wavelengths": 3.88, "electronic_permittivity": 15.1, "refractive_index_at_589_nm": 4.34, "refractive_index_at_589_nm_by_polarisation": {"nearly perpendicular to the bc plane": 3.37, "at 7° from c": 4.77, "along b": 4.75}, "birefringence_at_long_wavelengths": 0.689, "birefringence_at_589_nm": 1.399, "abbe_number": null, "onset_of_direct_absorption_at_1_per_μm_eV": 0.87, "onset_above_band_gap_eV": 0.12, "onset_of_direct_absorption_at_10_per_μm_eV": 1.41, "direct_absorption_at_589_nm_per_μm": 34, "efficiency_of_an_ideal_solar_cell_0.5_μm_thick_by_direct_absorption_percent": 21.8}, "structure": {"cell": {"a": 10.626, "b": 8.228, "c": 4.93, "beta": 116.32}, "sites": [["Tl", "4i", 0.314, 0, 0.6424], ["Se", "2a", 0, 0, 0], ["Se", "8j", 0.0902, 0.2329, 0.751]], "relaxed_in": "r²SCAN+rVV10", "starting_structure": "a calculated one, made by putting other elements into a structure from the Materials Project or the Crystallography Open Database and relaxing it with the learned potential PET-OMat"}, "ground_state": {"method": "r²SCAN+rVV10", "program": "dft", "energy_above_hull_meV_per_atom": 19, "magnetic_order": "none"}, "notes_on_the_results": {"notes": ["Every transition is moved up by 0.33 eV, which makes the least direct gap 0.83 eV, as in HSE06. The band gap in HSE06 is 0.75 eV, and without phonons nothing is absorbed between the two.", "The transition across r²SCAN+rVV10's least direct gap, at a point near k = (0.43, 0, 0.3), is allowed: its Kane energy 2|p|²/m is 1.42 eV, as a mean over polarisations.", "Some polarisation reaches 1 per μm at 0.83 eV, and at 1.26 eV all of them do, a spread of 0.43 eV. The first polarisation lies at 11° from a and the last along b, 90° apart.", "Up to 8 eV, the mean ε₂, smoothed by 0.1 eV, has peaks of 21 at 2.5 eV and 12 at 3.7 eV.", "Light of 589 nm lies above the direct gap, so the index there is the real part of a complex one, which we haven't tested and which can change fast with the wavelength. The mean index doesn't rise from 656 nm to 486, where it is 4.58 and 4.00, so it has no Abbe number.", "Sunlight (AM1.5G) offers 57.7 mA/cm² above the band gap of 0.75 eV, of which a film 500 nm thick on a mirror, with no reflection at its front, absorbs 50.7 by direct transitions. With only the radiative loss of a perfect absorber with that gap, a film's efficiency would be 21.8%.", "Spin–orbit coupling, which is left out, narrows the least direct gap by 0.06 eV, and may move the onsets by as much.", "The onsets share the error of HSE06's gap. In our tests on 27 semiconductors to which it gave under 1 eV, HSE06 missed the measured gap by 0.2 eV on average.", "The remaining notes are on the crystal's structure and ground state.", "In r²SCAN+rVV10, a gap as narrow as this crystal's is often half the real one, or less."]}, "run_times": {"this_property": ["HSE06 single point with band energies (7 atoms, 90 k-points, bands at 9 k-points): 40 s on 16 vCPUs (Intel Xeon).", "r²SCAN+rVV10 single point with independent-particle optics (7 atoms, 180 k-points, 90-point k-mesh for the optics, 88 bands, k·p interpolation between the k-points): 62 s on 4 vCPUs (Intel Xeon).", "r²SCAN+rVV10 single point with independent-particle optics (7 atoms, 180 k-points, 1 k-point for the optics, 10 empty bands): 42 s on 4 vCPUs (Intel Xeon).", "Together these used 18 vCPU-minutes."]}}